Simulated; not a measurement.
{"formula": "C12H16ClN", "space_group": "P2_1", "property": "electric field gradients and quadrupole couplings", "method": {"name": "r²SCAN+rVV10", "program": "dft", "known_error": "In our tests on 74 crystals, 83 quadrupole couplings of various elements lay typically 10% from the measured ones, and within 25% four times in five, though small ones can be far off."}, "notes": ["The gradients are for atoms at rest. Vzz is the tensor's principal value of largest size. A coupling is the size of eQVzz/h, for the isotope's tabulated quadrupole moment Q (Stone, IAEA, INDC(NDS)-0833, 2021). A site's number counts its element's sites in the structure's order.", "Our tests had no ²H, and no ¹⁴N in a molecule. Where water or a CH₃, NH₃ or NH₄ group turns, a measured coupling is an average, and can be far smaller.", "The remaining notes are on the crystal's structure and ground state.", "In a crystal of molecules, the gap in r²SCAN+rVV10 was typically 35 to 45% narrower than by G₀W₀ in our tests."], "values": {"sites": {"C1": {"Vzz_1e21_V_per_m2": -0.8, "asymmetry": 0.66}, "C2": {"Vzz_1e21_V_per_m2": 3.73, "asymmetry": 0.2}, "C3": {"Vzz_1e21_V_per_m2": 0.97, "asymmetry": 0.15}, "C4": {"Vzz_1e21_V_per_m2": 2.85, "asymmetry": 0.15}, "C5": {"Vzz_1e21_V_per_m2": 2.77, "asymmetry": 0.46}, "C6": {"Vzz_1e21_V_per_m2": 3.11, "asymmetry": 0.09}, "C7": {"Vzz_1e21_V_per_m2": 3.38, "asymmetry": 0.64}, "C8": {"Vzz_1e21_V_per_m2": 2.74, "asymmetry": 0.18}, "C9": {"Vzz_1e21_V_per_m2": -2.05, "asymmetry": 0.25}, "C10": {"Vzz_1e21_V_per_m2": 2.88, "asymmetry": 0.19}, "C11": {"Vzz_1e21_V_per_m2": 3.26, "asymmetry": 0.01}, "C12": {"Vzz_1e21_V_per_m2": -2.83, "asymmetry": 0.35}, "H1": {"Vzz_1e21_V_per_m2": 2.81, "asymmetry": 0.04, "isotope": "2H", "quadrupole_coupling_size_MHz": 0.194, "highest_NQR_line_MHz": 0.148}, "H2": {"Vzz_1e21_V_per_m2": 2.83, "asymmetry": 0.07, "isotope": "2H", "quadrupole_coupling_size_MHz": 0.196, "highest_NQR_line_MHz": 0.15}, "H3": {"Vzz_1e21_V_per_m2": 2.35, "asymmetry": 0.05, "isotope": "2H", "quadrupole_coupling_size_MHz": 0.162, "highest_NQR_line_MHz": 0.124}, "H4": {"Vzz_1e21_V_per_m2": 2.64, "asymmetry": 0.03, "isotope": "2H", "quadrupole_coupling_size_MHz": 0.183, "highest_NQR_line_MHz": 0.138}, "H5": {"Vzz_1e21_V_per_m2": 2.26, "asymmetry": 0.05, "isotope": "2H", "quadrupole_coupling_size_MHz": 0.156, "highest_NQR_line_MHz": 0.119}, "H6": {"Vzz_1e21_V_per_m2": 2.68, "asymmetry": 0.04, "isotope": "2H", "quadrupole_coupling_size_MHz": 0.185, "highest_NQR_line_MHz": 0.141}, "H7": {"Vzz_1e21_V_per_m2": 2.76, "asymmetry": 0.03, "isotope": "2H", "quadrupole_coupling_size_MHz": 0.191, "highest_NQR_line_MHz": 0.145}, "H8": {"Vzz_1e21_V_per_m2": 2.59, "asymmetry": 0.06, "isotope": "2H", "quadrupole_coupling_size_MHz": 0.179, "highest_NQR_line_MHz": 0.137}, "H9": {"Vzz_1e21_V_per_m2": 2.82, "asymmetry": 0.04, "isotope": "2H", "quadrupole_coupling_size_MHz": 0.195, "highest_NQR_line_MHz": 0.148}, "H10": {"Vzz_1e21_V_per_m2": 2.52, "asymmetry": 0.07, "isotope": "2H", "quadrupole_coupling_size_MHz": 0.174, "highest_NQR_line_MHz": 0.134}, "H11": {"Vzz_1e21_V_per_m2": 2.78, "asymmetry": 0.05, "isotope": "2H", "quadrupole_coupling_size_MHz": 0.192, "highest_NQR_line_MHz": 0.146}, "H12": {"Vzz_1e21_V_per_m2": 2.85, "asymmetry": 0.07, "isotope": "2H", "quadrupole_coupling_size_MHz": 0.197, "highest_NQR_line_MHz": 0.152}, "H13": {"Vzz_1e21_V_per_m2": 2.63, "asymmetry": 0.07, "isotope": "2H", "quadrupole_coupling_size_MHz": 0.182, "highest_NQR_line_MHz": 0.14}, "H14": {"Vzz_1e21_V_per_m2": 2.93, "asymmetry": 0.02, "isotope": "2H", "quadrupole_coupling_size_MHz": 0.202, "highest_NQR_line_MHz": 0.153}, "H15": {"Vzz_1e21_V_per_m2": 2.88, "asymmetry": 0.06, "isotope": "2H", "quadrupole_coupling_size_MHz": 0.199, "highest_NQR_line_MHz": 0.152}, "H16": {"Vzz_1e21_V_per_m2": 2.84, "asymmetry": 0.05, "isotope": "2H", "quadrupole_coupling_size_MHz": 0.197, "highest_NQR_line_MHz": 0.15}, "N": {"Vzz_1e21_V_per_m2": 3.15, "asymmetry": 0.78, "isotope": "14N", "quadrupole_coupling_size_MHz": 1.56, "highest_NQR_line_MHz": 1.47}, "Cl": {"Vzz_1e21_V_per_m2": -2.73, "asymmetry": 0.42, "Vzz_axis": "at 87° to the line to its nearest atom, an H", "isotope": "35Cl", "quadrupole_coupling_size_MHz": 5.39, "highest_NQR_line_MHz": 2.78}}}, "structure": {"cell": {"a": 7.37, "b": 7.159, "c": 11.769, "beta": 107.67}, "sites": [["C", "2a", 0.0208, 0, 0.3186], ["C", "2a", 0.0631, 0.5883, 0.8044], ["C", "2a", 0.1265, 0.7888, 0.8004], ["C", "2a", 0.1101, 0.5396, 0.5083], ["C", "2a", 0.1294, 0.4661, 0.621], ["C", "2a", 0.2467, 0.505, 0.4512], ["C", "2a", 0.2605, 0.1722, 0.1718], ["C", "2a", 0.2891, 0.3566, 0.6757], ["C", "2a", 0.366, 0.1594, 0.0864], ["C", "2a", 0.4054, 0.3962, 0.5064], ["C", "2a", 0.4257, 0.3218, 0.6189], ["C", "2a", 0.4517, 0.1499, 0.0144], ["H", "2a", 0.0106, 0.8775, 0.7488], ["H", "2a", -0.014, 0.6236, 0.4646], ["H", "2a", 0.005, 0.1138, 0.0379], ["H", "2a", 0.0874, 0.8669, 0.3079], ["H", "2a", 0.1072, 0.929, 0.12], ["H", "2a", 0.1319, 0.0901, 0.375], ["H", "2a", 0.184, 0.8471, 0.8898], ["H", "2a", 0.1842, 0.5046, 0.8563], ["H", "2a", 0.2391, 0.7921, 0.758], ["H", "2a", 0.2312, 0.3185, 0.1863], ["H", "2a", 0.2282, 0.5622, 0.363], ["H", "2a", 0.3068, 0.2962, 0.763], ["H", "2a", 0.3403, 0.1083, 0.2566], ["H", "2a", 0.4645, 0.6422, 0.0458], ["H", "2a", 0.5126, 0.3691, 0.4624], ["H", "2a", 0.4519, 0.7371, 0.3361], ["N", "2a", 0.0755, 0.0709, 0.1252], ["Cl", "2a", 0.1874, 0.6562, 0.1285]], "relaxed_in": "r²SCAN+rVV10", "starting_structure": "a measured one from the Crystallography Open Database"}, "ground_state": {"method": "r²SCAN+rVV10", "program": "dft", "energy_above_hull_meV_per_atom": 197, "magnetic_order": "none"}, "notes_on_the_results": {"notes": ["By Löwdin's projections, Cl's p orbital along the axis of Vzz holds 1.94 electrons, and the two across it 1.87 each on average. These counts move charge from anions to cations, so they compare only between sites with like neighbours, and to about 0.03 electron. In our tests an imbalance of under 0.2 electron followed the gradient poorly.", "The remaining notes are on the crystal's structure and ground state.", "Its volume ends 6% smaller than in the measured structure from which it began. The calculation leaves out thermal and zero-point expansion."]}, "run_times": {"this_property": ["r²SCAN+rVV10 single point with electric field gradients (60 atoms, 72 k-points): 24 s on 16 vCPUs (Intel Xeon).", "r²SCAN+rVV10 single point (60 atoms, 72 k-points): 25 s on 16 vCPUs (AMD EPYC).", "Together these used 13 vCPU-minutes."]}}